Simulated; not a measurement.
{"property": "XPS core-level shifts at a defect", "host": "4H-SiC", "formula": "SiC", "space_group": "P6_3mc", "defect": "O on a site of C next to P on a site of Si", "symbol": "O_C–P_Si(+1)", "charge": 1, "series": ["Core-level shifts of P in 4H-SiC", "Core-level shifts of O in 4H-SiC", "Core-level shifts of the host's atoms around a guest on a site of C next to P on a site of Si in 4H-SiC"], "method": "Every value is calculated by DFT, and not measured, in the plane-wave PAW program VASP 6.6.1. The cell has 160 sites, on a lattice from r²SCAN in our DFT code, with one mean-value k-point, a cutoff of 410 eV and the PAW files C, O, P_GW and Si_GW. The start is the lowest state of this charge in an earlier search of many sites, shapes and spins, in r²SCAN and HSE06. Its relaxation is in the meta-GGA r²SCAN, as a closed shell. That state's bonds, charges and core levels are used to choose at most three atoms, within 5.5 Å of the defect. On that structure, r²SCAN, the screened hybrid HSE06 and the GGA PBEsol give each one's binding energy as the difference of two total energies (ΔSCF), without and with a whole core hole. Its electron leaves the cell, the valence electrons relax, and the atoms and the other core electrons are held. The hole has no spin, and there is no spin–orbit coupling. Such an energy holds a constant of the PAW file, so only its shift is given, from a reference in the same supercell. Our own code aligns each cell with the perfect one by its far atoms' core levels, and takes out the potential of a charged defect's images, as Kumagai and Oba's point charges (Phys. Rev. B 89, 195205) in the crystal's calculated static permittivity. Bader charges are from critic2, with the smooth valence density summed in the whole density's basins, so they can differ from all-electron ones. The warm-ups start from neutral atoms' density, which in a charged cell draws a harmless warning from VASP's mixer (BRMIX).", "definitions": "A positive shift is to a higher binding energy. It's that between two peaks of one sample, with one Fermi level, in the limit of few defects. A defect that moves the Fermi level also moves all the peaks together, which isn't counted. A charged defect's own potential is counted, with no screening by free carriers or by a nearby defect of the other sign. The initial-state part is from the Kohn–Sham core level in the ground state, and the screening part is the rest, which is negative where the electrons screen the hole better than at the reference. The final state is the one that an SCF with a closed shell reached, and there are no satellites, widths or intensities. Few atoms lie beside a dilute defect, so a shift doesn't show that its peak could be seen. A small v is a vacancy.", "lab_check": "This method missed its lab check, whose mark was a mean miss of 25%. On 36 shifts of a host's atom with one or two known bonds changed, r²SCAN's mean miss was 0.63 eV, or 56% of the measured shifts' mean size (59% in HSE06 and 52% in PBEsol). Of the 34 that were measured at 0.3 eV or more, it gave 33 the right sign and 1 almost no shift, but it gave the smaller shift of Si–H in silicon the wrong sign. All are lines of O, C, Si, Ge or As, so no metal's line was checked, and none was measured at a lone defect in a bulk crystal. They are of the same bond at a surface, at an interface or in a film, where its strain, screening and charge differ. Our shift was too large in 13 of the 14 where our defect was charged (mostly O–H), and too small in 15 of the 22 where it was neutral. On 6 shifts between two forms of a guest, mostly in heavily doped or implanted samples, r²SCAN's mean miss was 2.55 eV (89%), with every sign right. Most of that miss is from two shifts in SiO₂ between forms of opposite charge, which it made about 2.5 times too large.", "known_error": "In our tests in r²SCAN, a cell about twice as large moved 35 shifts at 16 charged defects by a mean 0.02 eV (1.5% of their mean size) and at most 0.08, and 12 shifts at 6 neutral ones by a mean 0.04 eV (6%) and at most 0.15, at a deep defect in silicon. A cutoff of 600 eV with harder PAW files for the light elements moved 20 shifts by a mean 0.01 eV (0.7%). Like atoms' core levels in the perfect cells differ by up to 0.04 eV, and mostly by under 0.01, so a shift of under 0.1 eV means little. Searching 61 defects again, with three times the random moves, found a lower state at 7 of their 183 stable charges (4%).", "notes": ["In our tests on a few gas molecules, the frozen core of this PAW file for P made P 2p shifts about 8% larger than all-electron ΔSCF's in PySCF."], "lines": [{"line": "P 2p", "atom": "P1", "which": "the defect's own P", "neighbours_in_r²SCAN": "3 C at 1.84 to 1.85 Å", "Bader_charge_in_r²SCAN_e": 1.34, "against": "the line of P_Si(+1) in the same crystal", "shift_eV": {"r²SCAN": -2.2, "HSE06": -2.23, "PBEsol": -1.98}, "agreement_between_methods": "The three methods agree on the sign. They span 0.25 eV, or 12% of their mean size.", "parts_in_r²SCAN_eV": {"initial_state": -2.05, "screening": -0.15}, "alignment_and_images_included_in_r²SCAN_eV": -0.01, "reference_sites_in_r²SCAN": [{"neighbours": "4 C at 1.82 Å", "Bader_charge_e": 2.33}]}, {"line": "O 1s", "atom": "O2", "which": "the defect's own O", "neighbours_in_r²SCAN": "3 Si at 1.78 to 1.82 Å", "Bader_charge_in_r²SCAN_e": -1.7, "against": "the line of O_C(+2) in the same crystal", "shift_eV": {"r²SCAN": -1.25, "HSE06": -1.24, "PBEsol": -1.16}, "agreement_between_methods": "The three methods agree on the sign. They span 0.09 eV, or 7% of their mean size.", "parts_in_r²SCAN_eV": {"initial_state": -1.81, "screening": 0.56}, "alignment_and_images_included_in_r²SCAN_eV": -0.34, "reference_sites_in_r²SCAN": [{"neighbours": "4 Si at 2.00 to 2.02 Å", "Bader_charge_e": -1.66}]}, {"line": "C 1s", "atom": "C8", "which": "the C whose bonds the defect changes most, or one of several such, which is on or near a site of its own, 1.9 Å from the nearest part of the defect", "neighbours_in_r²SCAN": "1 P at 1.85 Å and 3 Si at 1.87 to 1.91 Å", "Bader_charge_in_r²SCAN_e": -2.47, "against": "the line of C on the same kind of site in the perfect crystal", "shift_eV": {"r²SCAN": 0.75, "HSE06": 0.75, "PBEsol": 0.74}, "shift_from_the_mean_line_of_all_its_sites_eV": {"r²SCAN": 0.73, "HSE06": 0.72, "PBEsol": 0.71}, "agreement_between_methods": "The three methods agree on the sign. They span 0.01 eV, or 1% of their mean size.", "parts_in_r²SCAN_eV": {"initial_state": 0.86, "screening": -0.11}, "alignment_and_images_included_in_r²SCAN_eV": 0.32, "reference_sites_in_r²SCAN": [{"is_this_atom's": true, "share": 0.5, "neighbours": "4 Si at 1.88 to 1.90 Å", "Bader_charge_e": -2.73, "shift_from_the_mean_eV": -0.03}, {"share": 0.5, "neighbours": "4 Si at 1.89 Å", "Bader_charge_e": -2.73, "shift_from_the_mean_eV": 0.03}]}], "structure_in_r²SCAN": {"shape": "One P lies on a 4-fold site of Si, with 3 C at 1.84 to 1.85 Å. One O lies 0.67 Å from a 4-fold site of C, with 3 Si at 1.78 to 1.82 Å. Those two atoms are 2.67 Å apart. The site of Si that holds P is of kind 1 of 2, which has 4 C at 1.88 to 1.89 Å in the perfect crystal. The site of C that holds O is of kind 1 of 2, which has 4 Si at 1.88 to 1.90 Å in the perfect crystal.", "largest_force_eV_per_Å": 0.02, "triplet_above_the_closed_shell_at_this_structure_and_k_point_eV": 2.29, "nearest_and_most_shifted_atoms": {"columns": "atom, x, y and z (Å from the defect's middle), Bader charge (e), and initial-state shift (eV; C 1s, O 1s, P 2p and Si 2p) from its own site in the perfect crystal, or for one of the defect's own atoms from its reference", "rows": ["P1 1.082 -0.619 0.483 +1.34 -2.05", "O2 -1.082 0.619 -0.483 -1.70 -1.81", "Si3 -0.635 0.366 -2.190 +2.81 +1.17", "Si4 -2.186 -0.543 0.375 +2.80 +1.26", "Si5 -0.618 2.154 0.375 +2.79 +1.26", "C6 1.068 -0.617 2.319 -2.51 +0.78", "C7 2.572 0.266 -0.176 -2.47 +0.85", "C8 1.046 -2.350 -0.177 -2.47 +0.86", "C9 -2.130 3.026 -0.224 -2.73 +0.28", "C10 -3.698 0.331 -0.222 -2.73 +0.29", "C11 -2.122 -0.568 -2.759 -2.74 +0.40", "C12 -0.569 2.121 -2.759 -2.74 +0.39", "Si13 2.581 -1.491 2.959 +2.75 +0.14", "Si14 2.565 -3.253 0.426 +2.75 +0.15", "Si15 1.002 1.186 2.913 +2.72 +0.43", "Si16 -0.530 -1.460 2.910 +2.72 +0.44", "C17 -2.058 -0.546 2.242 -2.72 +0.66", "C18 0.939 -0.541 -2.673 -2.70 +0.72"]}, "references": {"O_C(+2)": "One O lies on a 4-fold site of C, with 4 Si at 2.00 to 2.02 Å. The site of C that holds O is of kind 1 of 2, which has 4 Si at 1.88 to 1.90 Å in the perfect crystal.", "P_Si(+1)": "One P lies on a 4-fold site of Si, with 4 C at 1.82 Å. The site of Si that holds P is of kind 1 of 2, which has 4 C at 1.88 to 1.89 Å in the perfect crystal."}, "primitive_cell_Å": ["3.0779 0.0000 0.0000", "-1.5390 2.6655 0.0000", "0.0000 0.0000 10.0772"], "supercell_matrix": [[0, 4, 0], [2, -1, -1], [-5, -2, 0]], "nearest_image_Å": 12.3}, "run_times": ["r²SCAN relaxation in VASP, with core levels and a triplet's single point, 3 runs (160 atoms): 224 to 726 s each on 16 vCPUs (Intel Xeon).", "r²SCAN relaxation of the perfect cell in VASP, with core levels and Bader charges (160 atoms): 369 s on 16 vCPUs (AMD EPYC).", "r²SCAN single point in VASP, and its Bader charges in critic2, 4 runs (160 atoms): 198 to 310 s each on 16 vCPUs (AMD EPYC).", "r²SCAN single points without a core hole and with each, in VASP, from a semilocal warm-up, 4 runs (160 atoms): 296 to 752 s each on 16 vCPUs (AMD EPYC).", "HSE06 single point without a core hole, in VASP, from a semilocal warm-up, 4 runs (160 atoms): 537 to 713 s each on 16 vCPUs (AMD EPYC).", "HSE06 single point with a core hole, in VASP, from a semilocal warm-up, 7 runs (160 atoms): 548 to 802 s each on 16 vCPUs (AMD EPYC, Intel Xeon).", "PBEsol single points without a core hole and with each, in VASP, from a semilocal warm-up, 4 runs (160 atoms): 113 to 580 s each on 16 vCPUs (AMD EPYC).", "PBEsol single point without a core hole, in VASP, from a semilocal warm-up (160 atoms): 72 s on 16 vCPUs (AMD EPYC)."]}